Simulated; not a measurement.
{"formula": "TiCr3Pd12", "space_group": "P4/mmm", "property": "Bader charges", "method": {"name": "r²SCAN, with Bader's analysis of the density", "program": "our DFT code", "known_error": "In our tests on over 100 crystals, our DFT code's and VASP's mean charges of an element differed by 0.01 e in the median, and by about 0.3 e at most, in perchlorates, where our DFT code's match a calculation with all the electrons."}, "notes": ["Sites are numbered by element in the order of the structure's list, and are given only where an element's atoms differ by 0.05 e or more.", "A Bader charge is not an oxidation state: in a salt it's usually smaller, and in an alloy it also counts how the atoms share the space.", "Our own script averages the atoms' charges, and gives any maximum of the density on a bond between two like atoms of a non-metal or metalloid to those atoms.", "Electrons between the atoms, as in an electride, count as an atom's unless the density has a maximum there.", "The remaining notes are on the crystal's structure and ground state.", "r²SCAN can give a metal moments that are too large, or that the real one lacks, and can choose the wrong order."], "structure": {"cell": {"a": 3.895, "c": 15.565}, "sites": [["Ti", "1a", 0, 0, 0], ["Cr", "1b", 0, 0, 0.5], ["Cr", "2g", 0, 0, 0.2523], ["Pd", "1c", 0.5, 0.5, 0], ["Pd", "1d", 0.5, 0.5, 0.5], ["Pd", "2h", 0.5, 0.5, 0.2489], ["Pd", "4i", 0, 0.5, 0.1225], ["Pd", "4i", 0, 0.5, 0.3754]], "relaxed_in": "r²SCAN", "starting_structure": "a calculated one from the Alexandria database"}, "values": {"mean_charges_e": {"Ti": 1.6, "Cr": 1.01, "Pd": -0.39}, "charges_of_unlike_sites_e": {"Pd1": -0.46, "Pd2": -0.34, "Pd3": -0.37, "Pd4": -0.42, "Pd5": -0.35}, "mean_basin_volumes_Å3": {"Ti": 9.4, "Cr": 10.8, "Pd": 16.2}}, "ground_state": {"method": "r²SCAN", "program": "our DFT code", "energy_above_hull_meV_per_atom": 0, "magnetic_order": "antiferromagnetic"}, "run_times": {"this_property": ["Our DFT code, r²SCAN single point with Bader charges (32 atoms, 400 k-points, spin-polarised): 2.2 min on 16 vCPUs (AMD EPYC)."]}}